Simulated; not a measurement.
{"molecule": "MgH(OEt)", "what": "The cross section and rate for the ionisation of ethoxohydridomagnesium by electrons, with its polarisability, in the gas", "formula": "C2H6MgO", "ligands": {"OEt": "ethoxo"}, "about": "Each species is calculated as one molecule in vacuum, in its lowest form found. Molecules are chosen to fill series, and some have never been made.", "series": ["The ions of MH(OEt), in the gas", "The ions of Mg(OEt)X, in the gas", "The ions of MgHX, in the gas", "The ions of MgH₂₋ₙ(OEt)ₙ, in the gas"], "method": {"structure": "The lowest form found of the neutral, a singlet, from starts that the learned potential OrbMol-v2 proposed. It was relaxed in ωB97X-D3(BJ), in PySCF.", "cross_section": "The binary-encounter-Bethe (BEB) model of Kim and Rudd (Phys. Rev. A 50, 3954), a formula with no fitted constant, on the binding and kinetic energies of Hartree–Fock orbitals from PySCF 2.15.1. Those are in def2-TZVP. The level with the largest share (98%) of the orbital that ωB97X-D3(BJ)'s ion lacks is moved to ωB97M-V's vertical ionisation energy, as is any that lies above that, and the others keep Hartree–Fock's energies, which are often too deep. The rates depend strongly on those levels, so they're rougher than the peak. It's the total over all the ions that a collision gives, but leaves out excitation followed by autoionisation. Orbitals of like energies are listed together. Atoms beyond Ne have that basis uncontracted, and SBKJC core potentials, after Huo and Kim (Chem. Phys. Lett. 319, 576). Ionisation from those cores is left out.", "on_G₀W₀'s_levels": "The same sum, on ωB97X-D3(BJ)'s orbitals in that basis, with their binding energies from PySCF's G₀W₀ (density-fitted, by analytic continuation), and with no level moved. Each estimates a band of the photoelectron spectrum, without spin–orbit coupling, though beyond about 20 eV a real band often breaks up into satellites. Levels that DFT puts deeper than 40 eV only keep DFT's energies, and are marked so. A level's make-up is Löwdin's, in the free atoms' orbitals.", "dipole_and_polarisability": "ωB97M-V without its VV10 term, in PySCF, with all electrons in x2c-TZVPPall and diffuse functions. The polarisability is the electronic part alone, from the dipole in small static fields."}, "checks_against_measurements": ["On 13 measured peak cross sections of main-group molecules (etchants, CO2 and halides of Si, Ga, Ge and Sn), BEB on Hartree–Fock's levels is off by a mean of 1.54 Å² (20.6%), and it misses the limits that were set beforehand (20% in values, 50% in their differences, and 85% of those with the right sign). Its mean signed error is -9.8%, and its largest is 3.71 Å². Its differences between related molecules are 38% off, and 10 of the 11 that are clearly not zero have the right sign. On those 13, BEB on G₀W₀'s levels is off by 22.7%, and misses the limits too. On 7 more (alcohols, oxides of nitrogen and C2H2), which are too few to judge, the two are off by 12.5% and 20.6%, or 16.1% and 19.5% with a rough value for SiMe4.", "The rates, and the cross sections away from the peak, aren't checked.", "On 240 measured photoelectron bands up to 20 eV, of 50 small closed-shell molecules with no metal (matched in order), G₀W₀ is off by a mean of 0.24 eV (1.6%) and at most 1.0 eV, which passes the limit of 3% that was set beforehand. On 58 measured first bands of closed shells, many with heavy atoms, G₀W₀ is off by a mean of 0.15 eV (1.3%) and at most 0.5 eV, which passes the limit of 3% that was set beforehand. Radicals' aren't checked.", "On 16 measured polarisabilities (of hydrides, halides, three metallocenes and OsO4), ωB97M-V is off by a mean of 0.31 Å³ (3.6%), which passes the limit of 6% that was set beforehand, as do its trends. It had no case like this one, so this counts as unchecked."], "vertical_ionisation_energy_eV": {"ωB97M-V": 9.44, "PBE0-D3(BJ)": 9.26, "r²SCAN-D4": 9.06, "B2GP-PLYP-D3(BJ)": 9.57, "CCSD(T)": 9.63}, "Hartree–Fock_orbitals_[binding_eV,kinetic_eV,electrons]": [[10.8, 48.5, 2, "moved to the ionisation energy"], [10.9, 28.3, 2], [10.9, 34.2, 2], [13.8, 32.4, 4], [15.1, 41.6, 2], [16.6, 40.0, 2], [16.8, 28.1, 2], [22.0, 39.3, 2], [26.7, 39.6, 2], [34.7, 68.7, 2], [305.5, 436.0, 4], [557.5, 794.4, 2]], "BEB_cross_section_Å²": {"10 eV": 0.0628, "12 eV": 0.545, "15 eV": 1.67, "20 eV": 3.95, "30 eV": 7.15, "50 eV": 9.71, "70 eV": 10.2, "100 eV": 9.92, "200 eV": 7.84, "500 eV": 4.58, "1000 eV": 2.77}, "its_peak": {"eV": 72, "Å²": 10.2}, "BEB_rate_coefficient_for_Maxwellian_electrons_m³_per_s": {"kT = 2 eV": {"value": 2.8e-16, "with_the_methods'_highest_and_lowest_ionisation_energies": [2.7e-16, 3.2e-16]}, "kT = 3 eV": {"value": 2.3e-15, "with_the_methods'_highest_and_lowest_ionisation_energies": [2.2e-15, 2.4e-15]}, "kT = 5 eV": {"value": 1.4e-14, "with_the_methods'_highest_and_lowest_ionisation_energies": [1.4e-14, 1.5e-14]}, "kT = 10 eV": {"value": 7.3e-14, "with_the_methods'_highest_and_lowest_ionisation_energies": [7.2e-14, 7.5e-14]}}, "on_G₀W₀'s_levels": {"G₀W₀_levels_[binding_eV,kinetic_eV,electrons,make-up]": [[9.8, 52.9, 4, "72% O 2p"], [10.7, 10.9, 2, "76% H 1s"], [13.1, 32.4, 4, "48% C 2p, 36% H 1s"], [13.9, 40.8, 2, "56% C 2p, 30% O 2p"], [15.4, 40.5, 2, "39% O 2p, 37% C 2p"], [15.7, 27.4, 2, "60% C 2p, 26% H 1s"], [19.9, 40.7, 2, "30% H 1s, 30% C 2s"], [23.5, 41.2, 2, "49% C 2s, 27% H 1s"], [29.5, 68.5, 2, "64% O 2s"], [279.5, 435.5, 4, "99% C 1s", "DFT's"], [521.3, 793.8, 2, "100% O 1s", "DFT's"]], "BEB_cross_section_Å²": {"10 eV": 0.0432, "12 eV": 0.701, "15 eV": 2.12, "20 eV": 4.75, "30 eV": 8.24, "50 eV": 10.8, "70 eV": 11.3, "100 eV": 10.8, "200 eV": 8.47, "500 eV": 4.92, "1000 eV": 2.97}, "its_peak": {"eV": 70, "Å²": 11.3}, "BEB_rate_coefficient_for_Maxwellian_electrons_m³_per_s": {"kT = 2 eV": 3.5e-16, "kT = 3 eV": 2.8e-15, "kT = 5 eV": 1.7e-14, "kT = 10 eV": 8.5e-14}, "agreement": "Its first level, at 9.76 eV, is 3% above ωB97M-V's vertical ionisation energy. Its peak is 10% above that on Hartree–Fock's levels, and its rate at kT = 3 eV is 23% above theirs."}, "in_ωB97M-V": {"dipole_moment_D": 0.18, "mean_polarisability_Å³": 8.64}, "atoms_in_ωB97X-D3(BJ)_Å": "Mg 0.000 0.000 0.000; H -1.308 0.808 0.701; C 3.618 -0.421 -1.452; C 2.490 -1.433 -1.297; O 1.357 -0.864 -0.734; H 3.896 -0.009 -0.477; H 4.504 -0.884 -1.896; H 3.301 0.405 -2.095; H 2.842 -2.270 -0.674; H 2.250 -1.857 -2.283", "run_times": ["ωB97X-D3(BJ) relaxations of a neutral species, with its vibrations, and its single points in four functionals and with spin–orbit coupling, and its ions at that structure, its Hartree–Fock orbitals and its dipole in small fields, in PySCF (10 atoms): 384 s on 4 vCPUs (Intel Xeon).", "ωB97X-D3(BJ) single points of a neutral and its cation, with the neutral's Hartree–Fock orbitals and G0W0 levels, in PySCF (10 atoms): 21 s on 4 vCPUs (Intel Xeon)."]}